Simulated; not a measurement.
{"formula": "Sr2CaCl6", "space_group": "P4_2/mnm", "property": "effective masses", "method": {"name": "r²SCAN+rVV10 without spin–orbit coupling or phonons, as the bare bands' conductivity masses, averaged over each edge's carriers at 300 K", "program": "The DFT code and BoltzTraP2 26.3.1", "known_error": "In our tests against HSE06 with spin–orbit coupling, r²SCAN's mean masses were 8% off for the electrons of 12 semiconductors and 13% off for the holes of nine, which were mostly too light."}, "notes": ["A carrier's mass is the harmonic mean over directions.", "The distance to the next band is the least at one k-point, among the states within 0.1 eV of the edge.", "The remaining notes are on the crystal's structure and ground state.", "The gap of a halide in r²SCAN+rVV10 is typically 25 to 35% too narrow, by our tests."], "structure": {"cell": {"a": 6.568, "c": 13.038}, "sites": [["Sr", "4e", 0, 0, 0.3334], ["Ca", "2a", 0, 0, 0], ["Cl", "4f", 0.2949, 0.2949, 0], ["Cl", "8j", 0.308, 0.308, 0.3407]], "relaxed_in": "r²SCAN+rVV10", "starting_structure": "a calculated one from the Alexandria database"}, "values": {"electron_mass_mₑ": 0.49, "electron_masses_by_direction_mₑ": {"in the ab plane": 0.54, "along c": 0.41}, "electron_density_of_states_mass_mₑ": 0.48, "effective_density_of_conduction_states_at_300_K_per_cm3": 8.4e+18, "conduction_bottom_at": "Γ", "distance_to_the_next_conduction_band_eV": 0.21, "hole_mass_mₑ": 2.7, "hole_masses_by_direction_mₑ": {"in the ab plane": 2.6, "along c": 3.0}, "hole_density_of_states_mass_mₑ": 2.6, "effective_density_of_valence_states_at_300_K_per_cm3": 1e+20, "valence_top_at": "Γ", "distance_to_the_next_valence_band_eV": 0.0}, "ground_state": {"method": "r²SCAN+rVV10", "program": "dft", "energy_above_hull_meV_per_atom": 60, "magnetic_order": "none"}, "run_times": {"this_property": ["r²SCAN+rVV10 single point with band energies, 6 runs (18 atoms, 16 k-points): from 11 s (bands at 33 k-points) to 51 s (bands at 320 k-points) on 16 vCPUs (Intel Xeon), summing to 3.0 min.", "BoltzTraP2, band interpolation and Boltzmann transport (18 atoms, 10 bands, 201 irreducible k-points): 5 s on 4 vCPUs (Intel Xeon).", "Together these used 48 vCPU-minutes."]}}